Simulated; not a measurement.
{"material": "I4/mmm MoSi₂(001) on Fm-3m ScS(100)", "family": "joints between two conductors", "design": {"substrate": "ScS", "film": "MoSi2", "fit": 1}, "method": "One abrupt interface between two stoichiometric slabs in vacuum, at 0 K, with the film strained to the substrate. Indices are on the axes of each space group's standard setting. Each crystal was relaxed beforehand in r²SCAN+rVV10 in VASP. The learned potential PET-MAD ranked its faces and endings, and with D3 chose the arrangement, and but for magnetic metals and some other magnets set the film's thinning and inner displacements and each slab's far face, which DFT holds as they are. r²SCAN+rVV10 in our DFT code (PAW, 480 eV, dipole correction) relaxed up to 6 Å on each side of the interface, and the same atoms of each slab alone, for up to three pairs of endings. The values are those of the pair with the highest work of separation less the cost of its two cuts, which is the potential's less what the bare slabs gain in DFT.", "check_against_measurements": {"summary": "The works were compared with published values for 30 pairs. The 6 pairs of solid elements, whose values rest on estimated surface energies, were 0.27 J/m² off (root mean square), but the 24 of a metal on a carbide, nitride or boride, mostly measured as liquid drops and then raised by 28% (the median by which the solid metals' calculated surface energies exceed their liquids' measured surface tensions), were 1.3 J/m² too high on average, and their differences hardly beat predicting none (1.15 against 1.26 J/m²). The work functions of 41 faces, nearly all of elements, were 0.31 eV off, and 0.11 eV too low on average. Works between other compounds, and the distance, are unchecked. About a fifth of the library was added after this comparison: most of its magnets, ordered alloys and semimetals, every crystal of over 24 atoms, and those with Pr, Nd or a noble gas.", "properties": {"work of separation": {"bar": "missed, with an error in a change of 1.18 J/m², against a bar of 0.45 and 1.44 for predicting no change", "least_change_taken_as_resolved": "1.45 J/m²"}, "contact potential": {"bar": "missed, with an error in a change of 0.41 eV, against a bar of 0.30 and 0.82 for predicting no change", "least_change_taken_as_resolved": "0.45 eV"}}}, "warnings": ["Nothing tests how far the two crystals would react in time, or whether this interface could be grown. Other faces, endings or oxygen contents can give very different values."], "substrate": {"formula": "ScS", "space_group": "Fm-3m", "lattice_lengths_A": [5.205, 5.205, 5.205], "face": "(100)", "cells_in_the_ending": 1, "outer_planes_before_relaxing": "ScS, ScS at 2.6 Å", "on_the_relaxed_bare_face": "each element's outermost atom lies at a depth of 0.0 Å for S and 0.3 Å for Sc", "bare_work_function_eV": 2.81}, "film": {"formula": "MoSi2", "space_group": "I4/mmm", "lattice_lengths_A": [3.198, 3.198, 7.817], "face": "(001)", "cells_in_the_ending": 1, "outer_planes_before_relaxing": "Si, Mo at 1.3 Å, Si at 2.6 Å", "on_the_relaxed_bare_face": "each element's outermost atom lies at a depth of 0.0 Å for Si and 1.2 Å for Mo", "note": "The lattice lengths are the unstrained crystal's, and the bare levels the strained film's.", "bare_work_function_eV": 4.66}, "fit": "5 cells of MoSi₂(001) on 4 of ScS(100), with [2-10] along [011], in 54.2 Å² and 85 atoms; the film is strained by +2.9% and +2.9% in the plane and −0.5% along its normal", "values": {"work_of_separation_J_per_m2": 1.65, "shortest_distance_across_A": 2.72, "contact_potential_eV": 1.85}, "standard_errors": {}, "definitions": {"work_of_separation_J_per_m2": "The energy to part the interface into two relaxed slabs, with the film still strained.", "shortest_distance_across_A": "The shortest distance between an atom of the substrate and one of the film.", "contact_potential_eV": "The film's work function less the substrate's, on the bare faces that join."}, "search": ["the learned potential PET-MAD, with D3's dispersion, relaxed 32 placings, and has a work of separation of 1.82 J/m² for this one", "ScS ends, before relaxing and in one cell of its face, in ScS, ScS at 2.6 Å", "MoSi₂ ends, before relaxing and in one cell of its face, in Si, Mo at 1.3 Å, Si at 2.6 Å"], "other_endings": [], "bonding": "shortest distance across 2.72 Å (Si–Sc, the film's atom first); contacts within 1.17 times their covalent radii and 0.7 Å of both atoms' shortest: Si–Sc 16.6 per nm² at 2.72–3.00 Å, Mo–Sc 1.8 per nm² at 3.14 Å", "structure": {"cell_A": [[7.361, 0.0, 0.0], [0.0, 7.361, 0.0], [0.0, 0.0, 38.4]], "symbols": "Sc S Sc S Sc S Sc S Sc S Sc S Sc S Sc S Sc S Sc S Sc S Sc S Sc S Sc S Sc S Sc S Sc S Sc S Sc S Sc S Si Mo Si Si Mo Si Si Mo Si Si Mo Si Si Mo Si Si Mo Si Si Mo Si Si Mo Si Si Mo Si Si Mo Si Si Mo Si Si Mo Si Si Mo Si Si Mo Si Si Mo Si", "substrate_atoms": 40, "positions_from_the_learned_potential_A": [[7.36, 7.36, 7.81], [1.84, 1.84, 7.5], [1.84, 1.84, 10.19], [7.36, 7.36, 10.27], [0.0, 0.0, 12.81], [1.84, 1.84, 12.81], [1.83, 1.83, 15.4], [7.36, 0.0, 15.43], [0.0, 0.0, 18.93], [1.86, 1.8, 17.96], [7.36, 3.68, 7.81], [1.84, 5.52, 7.5], [1.84, 5.52, 10.19], [7.36, 3.68, 10.27], [-0.0, 3.68, 12.81], [1.84, 5.52, 12.81], [1.83, 5.53, 15.4], [7.36, 3.69, 15.45], [7.36, 3.69, 18.73], [1.8, 5.51, 17.96], [3.68, 7.36, 7.81], [5.52, 1.84, 7.5], [5.52, 1.84, 10.19], [3.68, 7.36, 10.27], [3.68, -0.0, 12.81], [5.52, 1.84, 12.81], [5.53, 1.84, 15.4], [3.68, 0.01, 15.45], [3.68, 0.01, 18.73], [5.56, 1.86, 17.96], [3.68, 3.68, 7.81], [5.52, 5.52, 7.5], [5.52, 5.52, 10.19], [3.68, 3.68, 10.27], [3.68, 3.68, 12.81], [5.52, 5.52, 12.81], [5.53, 5.54, 15.4], [3.68, 3.68, 15.41], [3.68, 3.69, 18.01], [5.5, 5.57, 17.96], [5.16, 0.75, 30.9], [5.9, 2.96, 29.7], [5.16, 0.75, 28.44], [4.42, 5.9, 27.16], [5.16, 0.75, 25.89], [5.89, 2.96, 24.61], [5.16, 0.76, 23.33], [5.9, 2.97, 22.07], [5.2, 0.74, 20.86], [6.64, 5.16, 30.9], [0.01, 0.01, 29.7], [6.64, 5.17, 28.44], [5.89, 2.96, 27.16], [6.63, 5.17, 25.89], [0.01, 0.01, 24.61], [6.63, 5.16, 23.33], [0.01, 0.01, 22.05], [6.63, 5.21, 20.86], [2.22, 6.64, 30.9], [2.95, 1.49, 29.7], [2.22, 6.64, 28.44], [1.48, 4.43, 27.16], [2.21, 6.64, 25.89], [2.95, 1.49, 24.61], [2.22, 6.63, 23.33], [2.97, 1.48, 22.06], [2.17, 6.64, 20.86], [3.69, 3.69, 30.9], [4.43, 5.9, 29.7], [3.69, 3.69, 28.44], [2.95, 1.49, 27.16], [3.69, 3.69, 25.89], [4.42, 5.89, 24.61], [3.69, 3.69, 23.28], [4.41, 5.9, 22.07], [3.69, 3.69, 20.75], [0.75, 2.22, 30.9], [1.48, 4.43, 29.7], [0.75, 2.22, 28.44], [0.01, 0.01, 27.16], [0.74, 2.22, 25.89], [1.48, 4.43, 24.61], [0.75, 2.22, 23.33], [1.48, 4.41, 22.07], [0.74, 2.17, 20.86]], "relaxed_positions_A": [[7.36, 7.36, 7.81], [1.84, 1.84, 7.5], [1.84, 1.84, 10.19], [7.36, 7.36, 10.27], [0.0, 0.0, 12.81], [1.84, 1.84, 12.81], [1.83, 1.83, 15.38], [7.36, 0.0, 15.41], [0.0, 0.0, 18.9], [1.85, 1.81, 17.95], [7.36, 3.68, 7.81], [1.84, 5.52, 7.5], [1.84, 5.52, 10.19], [7.36, 3.68, 10.27], [0.0, 3.68, 12.81], [1.84, 5.52, 12.81], [1.83, 5.53, 15.38], [7.36, 3.68, 15.46], [7.36, 3.69, 18.71], [1.81, 5.52, 17.95], [3.68, 7.36, 7.81], [5.52, 1.84, 7.5], [5.52, 1.84, 10.19], [3.68, 7.36, 10.27], [3.68, 0.0, 12.81], [5.52, 1.84, 12.81], [5.54, 1.83, 15.38], [3.68, 0.0, 15.46], [3.68, 0.01, 18.71], [5.56, 1.85, 17.95], [3.68, 3.68, 7.81], [5.52, 5.52, 7.5], [5.52, 5.52, 10.19], [3.68, 3.68, 10.27], [3.68, 3.68, 12.81], [5.52, 5.52, 12.81], [5.53, 5.54, 15.38], [3.68, 3.68, 15.42], [3.68, 3.68, 18.03], [5.51, 5.56, 17.95], [5.16, 0.74, 30.9], [5.9, 2.95, 29.71], [5.16, 0.75, 28.44], [4.42, 5.9, 27.16], [5.16, 0.75, 25.89], [5.89, 2.95, 24.6], [5.15, 0.76, 23.31], [5.88, 2.97, 22.04], [5.2, 0.72, 20.85], [6.64, 5.16, 30.9], [0.01, 0.01, 29.71], [6.63, 5.16, 28.44], [5.89, 2.95, 27.16], [6.63, 5.16, 25.89], [0.0, 0.01, 24.61], [6.62, 5.16, 23.31], [0.0, 0.01, 22.04], [6.66, 5.21, 20.85], [2.22, 6.63, 30.9], [2.95, 1.48, 29.71], [2.22, 6.64, 28.44], [1.48, 4.43, 27.16], [2.21, 6.64, 25.89], [2.95, 1.49, 24.6], [2.22, 6.63, 23.31], [2.96, 1.49, 22.04], [2.17, 6.67, 20.85], [3.69, 3.69, 30.9], [4.43, 5.9, 29.71], [3.69, 3.69, 28.44], [2.95, 1.48, 27.16], [3.69, 3.69, 25.89], [4.42, 5.9, 24.6], [3.69, 3.69, 23.28], [4.41, 5.89, 22.04], [3.69, 3.69, 20.75], [0.75, 2.22, 30.9], [1.48, 4.43, 29.71], [0.75, 2.22, 28.44], [0.0, 0.01, 27.16], [0.74, 2.22, 25.89], [1.48, 4.43, 24.6], [0.75, 2.23, 23.31], [1.49, 4.41, 22.04], [0.71, 2.17, 20.85]], "largest_force_eV_per_A": 0.017}, "run_times": ["structure search with the learned potential PET-MAD and D3 (85 atoms): 100 s on 16 vCPUs (AMD EPYC).", "r²SCAN+rVV10 relaxation of a slab in our DFT code, 3 runs (40 to 85 atoms): 21 to 96 s each on 16 vCPUs (AMD EPYC, Intel Xeon).", "r²SCAN+rVV10 single point of a slab in our DFT code, 3 runs (40 to 85 atoms): 17 to 134 s each on 16 vCPUs (AMD EPYC, Intel Xeon)."]}